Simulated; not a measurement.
{"formula": "LiAlGe", "space_group": "F-43m", "property": "Seebeck coefficient against doping and temperature", "of": {"carriers": "electrons"}, "method": {"name": "Boltzmann equation at a constant relaxation time, on HSE06's bands with spin–orbit coupling, as our own script fitted them to its levels and r²SCAN's", "program": "The DFT code and BoltzTraP2 26.3.1", "known_error": "In our tests on 16 doped crystals with gaps under 1 eV in r²SCAN, it missed 66 measured coefficients by 20 μV/K in the median, and nine in ten by under 70."}, "notes": ["BoltzTraP2 interpolated the bands from 202 k-points that symmetry leaves distinct, and misses further points near the edges by about 1 meV.", "Each mass is that of one parabolic band with as many electrons and the same conductivity or Seebeck coefficient. Those are of the electrons alone, and count the undoped crystal's own among them.", "While one sign of carrier conducts, the coefficient depends on how the relaxation time changes with energy, and not on its length. The second set of values has scattering in proportion to the density of states, which in doped crystals missed measurements by more, nearly always falling short, and sometimes had the wrong sign.", "The highest power factor is sought among the dopings of 10¹⁷ to 10²¹ per cm³ that give the coefficient the carriers' own sign, and leave the Fermi level within 0.5 eV of the gap.", "Doping only moves the Fermi level in the static crystal's bands, which is crude at 10²¹ per cm³. Phonon drag and polarons are left out, and whether the crystal can be so doped or so heated isn't calculated."], "caution": "Some of these results are doubtful; see the notes after them.", "values": {"net_doping_per_cm3": [1e+18, 1e+19, 1e+20, 1e+21], "seebeck_coefficient_microvolt_per_K": {"300 K": [-426, -234, -80, null], "600 K": [-173, -309, -142, null], "900 K": [-11, -180, -186, -67]}, "seebeck_coefficient_with_scattering_by_density_of_states_microvolt_per_K": {"300 K": [-376, -189, -52, null], "600 K": [-174, -261, -100, null], "900 K": [-64, -177, -135, -20]}, "conductivity_over_relaxation_time_1e18_per_ohm_m_s": {"300 K": [0.11, 1.1, 10, null], "600 K": [0.25, 1.1, 10, null], "900 K": [1.4, 1.7, 9.7, 78]}, "undoped_seebeck_coefficient_microvolt_per_K": {"300 K": -13, "600 K": 4, "900 K": 14}, "undoped_seebeck_coefficient_with_scattering_by_density_of_states_microvolt_per_K": {"300 K": 67, "600 K": -31, "900 K": -45}, "undoped_conductivity_over_relaxation_time_1e18_per_ohm_m_s": {"300 K": 0.0025, "600 K": 0.23, "900 K": 1.3}, "undoped_carriers_of_each_sign_per_cm3": {"300 K": 1.1e+16, "600 K": 1.1e+18, "900 K": 6.8e+18}, "fermi_level_above_the_conduction_band_bottom_eV": {"300 K": [-0.06, 0.0, 0.12, null], "600 K": [-0.15, -0.06, 0.1, null], "900 K": [-0.17, -0.12, 0.07, 0.49]}, "conductivity_mass_in_electron_masses": {"300 K": [0.26, 0.26, 0.27, null], "600 K": [0.27, 0.27, 0.28, null], "900 K": [0.28, 0.28, 0.29, 0.36]}, "seebeck_mass_in_electron_masses": {"300 K": [0.59, 0.6, 0.6, null], "600 K": [0.6, 0.6, 0.61, null], "900 K": [0.61, 0.62, 0.62, 0.76]}, "highest_power_factor_over_relaxation_time_1e10_W_per_m_K2_s": {"300 K": 7.5, "600 K": 20, "900 K": 37}, "doping_at_that_power_factor_per_cm3": {"300 K": 4e+19, "600 K": 1e+20, "900 K": 2e+20}, "seebeck_coefficient_at_that_power_factor_microvolt_per_K": {"300 K": -138, "600 K": -135, "900 K": -129}, "gap_of_these_bands_eV": 0.35}, "structure": {"cell": {"a": 5.968}, "sites": [["Li", "4a", 0, 0, 0], ["Al", "4b", 0.5, 0.5, 0.5], ["Ge", "4c", 0.25, 0.25, 0.25]], "relaxed_in": "r²SCAN", "starting_structure": "a measured one from the Crystallography Open Database"}, "ground_state": {"method": "r²SCAN", "program": "dft", "energy_above_hull_meV_per_atom": 0, "magnetic_order": "none"}, "notes_on_the_results": {"notes": ["The bands are r²SCAN's, corrected by a fit to HSE06's own levels at 58 k-points. Near the edges the fit misses a point that is left out of it by about 1 meV, on average.", "The bands have a gap of 0.35 eV, against a gap of 0.23 eV in r²SCAN with spin–orbit coupling.", "Within 0.3 eV of their bottom, the conduction bands have minima at X (3 valleys). Valleys with a barrier of under 15 meV between them count as one.", "The undoped crystal's own electrons and holes change the coefficient by 10 μV/K or more up to 10¹⁹ per cm³ at 600 K and up to 10¹⁹ at 900 K, and the second set's often at heavier doping and lower temperature too. Those values hang on the gap, and on giving electrons and holes the same relaxation time.", "The undoped values hang on the gap, and the coefficient above all on the assumption that electrons and holes have the same relaxation time. At 300, 600 and 900 K the two sets disagree even in its sign, so the bands alone don't settle it. At 300 K they hold only for a perfect crystal, since a real one's defects can outnumber so few carriers.", "A null Seebeck coefficient at one doping is where the Fermi level would lie over 0.5 eV beyond the gap, which wasn't calculated.", "The remaining notes are on the crystal's structure and ground state.", "Learned potentials relaxed some other structures of this formula and put them higher, and DFT didn't calculate them, so one may still be lower.", "In r²SCAN, a gap as narrow as this crystal's is often half the real one, or less."]}, "run_times": {"this_property": ["r²SCAN+SOC single point with band energies, 5 runs (3 atoms, 7×7×7 k-mesh): from 7 s (bands at 10 k-points) to 11 s (bands at 41 k-points) on 4 vCPUs (AMD EPYC), summing to 48 s.", "Gaussian-process model of a hybrid's correction to the bands, 3 runs: 1 to 2 s each on 4 vCPUs (AMD EPYC), summing to 5 s.", "HSE06+SOC single point with band energies, 2 runs (3 atoms, 5×5×5 k-mesh, light settings): 16 s (bands at 20 k-points) and 21 s (bands at 28 k-points) on 16 vCPUs (AMD EPYC).", "BoltzTraP2, band interpolation and Boltzmann transport (3 atoms, 10 bands, 202 irreducible k-points): 19 s on 4 vCPUs (AMD EPYC).", "BoltzTraP2, band interpolation and search for valleys (3 atoms, 10 bands, 202 irreducible k-points): 25 s on 4 vCPUs (AMD EPYC).", "Together these used 16 vCPU-minutes."]}}